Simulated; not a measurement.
{"formula": "MnV2Se2S2", "space_group": "C2/m", "property": "band gap", "method": {"name": "HSE06, without phonons or spin–orbit coupling", "program": "dft", "known_error": "In our tests on 44 magnetic insulators of 3d metals, HSE06 missed the measured gap, mostly an edge of absorption, by 0.7 eV on average, and was usually too wide."}, "notes": ["The least direct gap is taken within one spin.", "HSE06's band edges were sought on its k-mesh, at points where the ground state's bands lie at or near their edges, and where its own levels pointed to a narrower gap. So a place that symmetry doesn't fix is usually taken from those bands, and is only rough.", "HSE06 can open a false gap in a magnetic chalcogenide, pnictide or intermetallic compound of V, Cr, Fe, Co or Ni that is really a metal, or make a real gap far too wide: in one of our tests three times the measured one.", "Coordinates of k are in the reciprocal axes of the conventional cell.", "The remaining notes are on the crystal's structure and ground state.", "r²SCAN can choose the wrong magnetic order, or give one to a crystal that really has none."], "caution": "Some of these results are doubtful; see the notes after them.", "values": {"band_gap_eV": 1.1, "gap_type": "between opposite spins", "valence_top_at": "zone-boundary point k = (1, 0, 0)", "conduction_bottom_at": "zone-boundary point k = (1, 0, 0)", "least_direct_gap_eV": 1.49, "least_direct_gap_at": "near k = (1, 0.18, 0)"}, "structure": {"cell": {"a": 13.072, "b": 3.572, "c": 6.083, "beta": 113.93}, "sites": [["Mn", "2a", 0, 0, 0], ["V", "4i", 0.2543, 0, 0.2806], ["Se", "4i", 0.118, 0, 0.4681], ["S", "4i", 0.3564, 0, 0.0077]], "relaxed_in": "r²SCAN", "starting_structure": "a calculated one from the Open Quantum Materials Database"}, "ground_state": {"method": "r²SCAN", "program": "dft", "energy_above_hull_meV_per_atom": 37, "band_gap_eV": 0.2, "magnetic_order": "ferrimagnetic", "kind_of_order_is_decided_in_this_method": false}, "notes_on_the_results": {"notes": ["The valence top is in the majority spin, and the conduction bottom in the other.", "HSE06's state is the lower of two that were found with the d or f orbitals filled differently, by 13 meV per atom.", "The remaining notes are on the crystal's structure and ground state.", "The magnetic order is undecided, since the lowest states are too close to rank with confidence.", "The gap depends on the order: in r²SCAN and on the same k-points, another state, with opposed spins and no net moment, has a gap that is 0.15 eV wider.", "Calculated moments can open a gap as narrow as this crystal's in one that is really a metal, as r²SCAN's do in TaSe₂, though a real gap may also be wider."]}, "run_times": {"this_property": ["HSE06 single point with band energies, 2 runs (7 atoms, 72 k-points, bands at 9 k-points, spin-polarised): 40 to 50 s each on 16 vCPUs (Intel Xeon).", "PBEsol+U single point, 6 runs (7 atoms, 30 k-points, spin-polarised): 5 to 23 s each on 4 vCPUs (Intel Xeon), summing to 75 s.", "PBEsol+U search for the lowest filling of the orbitals (7 atoms, 30 k-points, spin-polarised, light settings): 2.1 min on 4 vCPUs (Intel Xeon).", "Together these used 37 vCPU-minutes."]}}